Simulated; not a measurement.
{"formula": "Ti4Fe2O", "space_group": "Fd-3m", "property": "optical response and colour of a metal", "method": {"name": "r²SCAN", "program": "dft", "known_error": "In our tests on 21 metals, its reflectance near 633 nm missed the measured one by 4 percentage points in the median, but by 19 to 28 in copper, TiN and AuAl₂, and in an earlier test by 38 in VN."}, "notes": ["The spectrum is that of independent particles, without local fields or spin–orbit coupling. The free electrons' damping isn't calculated, but taken as 0.1 eV. The transitions between bands are smeared by 0.1 eV, and their lifetimes, which would smooth peaks and dips, are left out.", "A reflectance is a flat surface's at normal incidence, and the colour is that of its mirror reflection in daylight. They and ε are means over polarisations. The film is free-standing and has that mean ε, and the sunlight is AM1.5G. The sphere is far smaller than the wavelength, and a value for a range is a mean over photon energy. The dip is the lowest clear local minimum from 390 to 750 nm, and its place is only rough.", "These are the figures of the magnetic order that is given, and can change much with that order. The plasma energy and colour can be far off if the moments are false.", "The lowest plasmon is taken as the first energy at which ε₁ rises through zero with an ε₂ under 2, or under 5 if that zero is sharp. The strongest peak of energy loss can lie far higher. Over 8 eV ε₁ often grazes zero, so the plasmon can be many eV wide, and another zero could have counted. Its energy hasn't been tested against measurement.", "The remaining notes are on the crystal's structure and ground state.", "r²SCAN can give a metal moments that are too large, or that the real one lacks, and can choose the wrong order."], "values": {"unscreened_plasma_energy_of_free_electrons_eV": 1.46, "lowest_plasmon_eV": 14.95, "interband_onset_eV": null, "reflectance_percent": {"450 nm": 52, "550 nm": 51, "633 nm": 52, "650 nm": 54}, "permittivity_at_633_nm": {"ε1": 2.9, "ε2": 21}, "dip_in_reflectance": {"wavelength_nm": 550, "reflectance_percent": 51}, "interband_ε2": {"0.5 eV": 68, "0.75 eV": 54, "1 eV": 41, "1.25 eV": 38, "1.5 eV": 30, "2 eV": 20, "3 eV": 19, "5 eV": 8.3}, "colour_CIELAB": {"L*": 77, "a*": 1, "b*": -1, "C*": 1}, "sunlight_absorbed_by_an_opaque_piece_percent": 43, "daylight_through_a_10_nm_film_percent": 21, "absorption_of_a_small_sphere_in_water_um2_per_um3": {"400 to 700 nm": 11, "700 to 1350 nm": 4.1}, "mean_interband_ε2_from_800_to_2500_nm": 44}, "structure": {"origin_choice": 2, "cell": {"a": 11.317}, "sites": [["Ti", "16c", 0, 0, 0], ["Ti", "48f", 0.438, 0.125, 0.125], ["Fe", "32e", 0.2087, 0.2087, 0.2087], ["O", "16d", 0.5, 0.5, 0.5]], "relaxed_in": "r²SCAN", "starting_structure": "a measured one from the Crystallography Open Database"}, "ground_state": {"method": "r²SCAN", "program": "dft", "energy_above_hull_meV_per_atom": 25, "magnetic_order": "ferrimagnetic"}, "notes_on_the_results": {"notes": ["The mean ε₁ first rises through zero at 8.96 eV, but with an ε₂ of 2.4 that is too damped to count as a plasmon. With such a loss a zero counts only if its width is under a fifth of its energy, and this one's width is 3.35 eV. The lowest zero that is sharp, or has little loss, is the plasmon at 14.95 eV.", "The mean ε₂ of the transitions between bands is already over 1 at 0.3 eV, the lowest energy that is looked at, so no onset is given. A clear window, in which it stays under 1 just above the plasmon, is looked for only where the plasmon lies under 5 eV.", "The absorption of a small sphere of it in water has no strong, clear peak between 0.5 and 5 eV, but rises to 59 μm² per μm³ by 5 eV. The sphere's plasmon needs ε₁ near −3.5 and a small ε₂."]}, "run_times": {"this_property": ["r²SCAN single point with independent-particle optics (28 atoms, 6×6×6 k-mesh, 234 empty bands, spin-polarised): 35 min on 16 vCPUs (AMD EPYC)."]}}